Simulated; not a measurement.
{"material": "amorphous La₃₂Lu₃₀Al₂₀Hf₁₈ oxide", "nominal_atomic_percent": {"Al": 7.72, "Hf": 6.95, "La": 12.36, "Lu": 11.58, "O": 61.39}, "how_its_cells_were_made": "The learned potential PET-MAD-S 1.6 cooled 6 melts of about 101 atoms (starting temperature 4100 to 4400 K) at 91 to 280 K/ps, with its pressure corrected to DFT's, to 45% of their starting temperature, and then to 300 K in a few ps. VASP, in r²SCAN+rVV10 without spin, then relaxed each glass's atoms and volume at 0 K. Springs kept the hot anions from pairing. So fast a quench leaves more disorder than a real glass has, and the composition may really crystallise or unmix.", "cells": 6, "density": {"method": "The volume that VASP's r²SCAN+rVV10 gave after the learned potential's quench.", "known_error": "It was 4% from the measured density (root mean square) in 45 oxide glasses and dense films.", "g_per_cm3": 7.28}, "thermal_conductivity": {"method": "Calculated by the harmonic theory of Allen and Feldman, in r²SCAN+rVV10 without spin, by our plane-wave PAW DFT code. That relaxed each cell's atoms again at its volume, to 0.003 eV/Å, and found its force constants by perturbation theory, at 500 eV and Γ. They were interpolated to 4×4×4 wavevectors, with the long-ranged forces of the Born charges. A mode's diffusivity sums its couplings to the others by the heat flux, and we gave that sum's delta function a Gaussian's standard deviation of 1 meV, which is four spacings of the lower half of the modes. The modes have Bose–Einstein statistics, and the structure is frozen at every temperature. Anharmonicity, the long free paths of sound waves, any electrons' heat and a film's interfaces are left out.", "known_error": "It usually reads low, and it failed its check on films. For about 55 bulk oxide glasses at room temperature, it gave a median 0.8 of the measured value, and 0.65 to 1.1 for eight in ten. About a quarter of those were measured as diffusivities, which we multiplied by our own heat capacities. For 19 oxide and nitride films the median was 0.8 too, but that range was 0.5 to 1.6, and it predicted the changes between one laboratory's films no better than assuming none. In–Zn and In–Ga–Zn oxides read 0.45 to 0.75, and no oxide of Hf or Zr could be checked. Other temperatures are nearly unchecked, and the cold values can be much lower still, as Si₃N₄'s was at 100 K.", "numerical_tests": "In tests on three to fourteen oxide cells each, other k-points, a higher cutoff or HSE06 moved the value at 300 K by under 2%. Twice the atoms moved Al₂O₃'s by 2%, and SiO₂'s by −1 ± 8%. VASP's force constants, with our own sum, agreed within 3% in two cells.", "at_300_k_w_per_m_k": 0.727, "its_standard_error_over_the_cells": 0.01, "by_cell_at_300_k_w_per_m_k": {"1": 0.706, "2": 0.705, "3": 0.69, "4": 0.767, "5": 0.746, "6": 0.75}, "thermal_diffusivity_at_300_k_mm2_per_s": 0.316, "by_temperature_w_per_m_k": {"100 K": 0.383, "150 K": 0.517, "200 K": 0.613, "250 K": 0.681, "300 K": 0.727, "400 K": 0.784, "500 K": 0.815, "600 K": 0.833}}, "minimum_thermal_conductivity": {"method": "Cahill and Pohl's formula, for comparison, with the speeds of sound from Voigt's averages of VASP's r²SCAN+rVV10 elastic constants. For those a learned potential proposed how the ions follow a strain.", "known_error": "For about 75 oxides and nitrides, the value at 300 K was a median 1.0 times the measured one, and 0.7 to 1.6 for eight in ten. Such cells' Young's moduli average about a fifth under the measured ones, so the speeds are probably a tenth low.", "longitudinal_and_transverse_speeds_km_per_s": [4.76, 2.45], "at_300_k_w_per_m_k": 0.84, "at_high_temperature_w_per_m_k": 0.93}, "thermodynamics": {"method": "Our harmonic sums over the same r²SCAN+rVV10 modes of our DFT code, at constant volume.", "known_error": "They weren't checked against measurements. They leave out anharmonicity, expansion, the glass transition and the configurational entropy.", "heat_capacity_j_per_g_k": {"100 K": 0.144, "150 K": 0.208, "200 K": 0.256, "250 K": 0.291, "300 K": 0.316, "400 K": 0.348, "500 K": 0.366, "600 K": 0.377}, "vibrational_entropy_at_300_k_j_per_k_and_mole_of_atoms": 22.2, "zero_point_energy_mev_per_atom": 62.8}, "vibrations": {"method": "Our sums over the same harmonic r²SCAN+rVV10 modes and Allen–Feldman diffusivities of our DFT code, with the cells pooled. A participation ratio is 1 where all atoms share a mode's energy equally.", "known_error": "They weren't checked against measurements. In four cells of various glasses, VASP's wavenumbers agreed within about 5 cm⁻¹ (root mean square). So small a cell describes the lowest band poorly, and overstates a localised mode's participation ratio.", "columns": ["per cent of the modes", "their mean diffusivity in mm²/s", "per cent of the conductivity at 300 K", "their mean participation ratio at Γ", "per cent of the infrared intensity at Γ, by the Born charges of every cell"], "by_wavenumber_per_cm": {"0 to 50": [2.5, 0.697, 7.1, 0.18, 0.2], "50 to 100": [10.3, 0.428, 17.7, 0.23, 1.3], "100 to 150": [11.2, 0.361, 15.9, 0.26, 3.0], "150 to 200": [9.1, 0.278, 9.6, 0.33, 6.0], "200 to 250": [8.0, 0.244, 7.2, 0.36, 11.1], "250 to 300": [7.4, 0.274, 7.1, 0.33, 11.9], "300 to 350": [7.7, 0.297, 7.6, 0.34, 12.3], "350 to 400": [7.3, 0.306, 6.9, 0.34, 10.7], "400 to 450": [7.0, 0.295, 6.0, 0.32, 9.7], "450 to 500": [6.3, 0.296, 5.0, 0.3, 7.4], "500 to 550": [5.5, 0.286, 3.8, 0.29, 6.6], "550 to 600": [4.6, 0.264, 2.7, 0.26, 4.0], "600 to 650": [3.4, 0.213, 1.5, 0.2, 3.8], "650 to 700": [2.9, 0.168, 0.9, 0.14, 3.1], "700 to 750": [2.7, 0.12, 0.5, 0.11, 2.8], "750 to 800": [2.3, 0.103, 0.3, 0.09, 2.7], "800 to 850": [1.3, 0.076, 0.1, 0.06, 2.1], "850 to 900": [0.6, 0.08, 0.0, 0.04, 1.1], "900 to 950": [0.1, 0.047, 0.0, 0.02, 0.1]}}, "dielectric_response": {"method": "Perturbation theory in r²SCAN+rVV10 by our DFT code, on a shifted 2×2×2 mesh, with the ions' part from the harmonic modes at Γ. One soft mode can dominate that part in a cell, so these are medians over every cell.", "known_error": "These weren't themselves checked against measurements. In 356 oxide cells both constants were a median 2% above those of a method in VASP, whose static constant erred by about 25% against measured oxides. That one was 1.6 to 1.8 times too high for five of nine films with much La or Zr, and only 0.4 to 0.6 of the four highest measured constants, those of Nb₂O₅, SrTa₂O₆, LaLuO₃ and a bismuth borate.", "electronic_dielectric_constant": 3.94, "static_dielectric_constant": 19.1, "mean_born_charges_e": {"Al": 2.79, "Hf": 4.72, "La": 4.09, "Lu": 3.6, "O": -2.38}}, "notes_on_the_results": {"remarks": ["1 of the 6 melts showed Bragg peaks at first, and ended amorphous only when cooled again, faster."]}, "run_times": ["r²SCAN+rVV10 relaxation, perturbation theory with a field and Allen–Feldman sums in our DFT code, 6 runs (101 atoms): 747 to 1,732 s each on 16 vCPUs (AMD EPYC)."]}